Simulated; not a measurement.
{"formula": "NiPdAl2", "space_group": "P4/mmm", "property": "Bader charges", "method": {"name": "r²SCAN, with Bader's analysis of the density", "program": "our DFT code", "known_error": "In our tests on over 100 crystals, our DFT code's and VASP's mean charges of an element differed by 0.01 e in the median, and by about 0.3 e at most, in perchlorates, where our DFT code's match a calculation with all the electrons."}, "notes": ["A Bader charge is not an oxidation state: in a salt it's usually smaller, and in an alloy it also counts how the atoms share the space.", "Our own script averages the atoms' charges, and gives any maximum of the density on a bond between two like atoms of a non-metal or metalloid to those atoms.", "Electrons between the atoms, as in an electride, count as an atom's unless the density has a maximum there."], "caution": "The crystal's structure or ground state is in some doubt; see the notes after the results.", "structure": {"cell": {"a": 4.184, "c": 2.986}, "sites": [["Ni", "1a", 0, 0, 0], ["Pd", "1c", 0.5, 0.5, 0], ["Al", "2e", 0, 0.5, 0.5]], "relaxed_in": "r²SCAN", "starting_structure": "a calculated one from the Open Quantum Materials Database"}, "values": {"mean_charges_e": {"Ni": -1.4, "Pd": -2.2, "Al": 1.8}, "mean_basin_volumes_Å3": {"Ni": 17.2, "Pd": 22.2, "Al": 6.4}}, "ground_state": {"method": "r²SCAN", "program": "our DFT code", "energy_above_hull_meV_per_atom": 63, "magnetic_order": "none"}, "notes_on_the_results": {"notes": ["The remaining notes are on the crystal's structure and ground state.", "Another structure of this formula, one from Alexandria in space group P4/mmm too but with its atoms arranged differently, lies 35 meV per atom below the crystal."]}, "run_times": {"this_property": ["Our DFT code, r²SCAN single point with Bader charges (4 atoms, 3,872 k-points): 28 s on 4 vCPUs (Intel Xeon)."]}}